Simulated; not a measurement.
{"formula": "Tl2Bi2USe6", "space_group": "C2/m", "property": "refractive index and optical absorption", "method": {"name": "r²SCAN+rVV10 by independent particles, moved to HSE06's gap, without excitons, local fields, phonons or spin–orbit coupling", "program": "dft", "known_error": "In our test on PbTe, whose gap spin–orbit coupling nearly closes, this method falsely made it a solar cell of 28% efficiency."}, "notes": ["Spin–orbit coupling, which is left out, splits a partly filled f shell, and may change the gap and this spectrum markedly.", "The onsets share the error of HSE06's gap. We have no test on such magnets, and in our tests on four magnetic dioxides of actinides HSE06 missed the measured gap by 0.3 eV on average.", "The remaining notes are on the crystal's structure and ground state.", "A partly filled 5f shell has several states in r²SCAN, and a calculation can end in one that is up to 0.1 eV per atom above the lowest, with another gap and another ranking of the magnetic orders.", "The ground state's moments on uranium are the spins alone, without the orbital moments that spin–orbit coupling brings. The real moments on uranium, and their order, may be quite different, or they may vanish.", "r²SCAN puts the filled 5f levels of uranium too high and the empty ones too low, so the real gap may be much wider than r²SCAN's.", "The ground state's band edges weren't searched for again with spin–orbit coupling, so its gap with that may be too wide. The ground state's two gaps alone don't show whether spin–orbit coupling has inverted the bands.", "With spin–orbit coupling a gap in r²SCAN+rVV10 is usually too narrow, unless the bands are inverted, so it needn't be nearer the real one than the gap without.", "r²SCAN+rVV10 can choose the wrong magnetic order, or give one to a crystal that really has none."], "caution": "Some of these results are doubtful; see the notes after them.", "structure": {"cell": {"a": 7.277, "b": 12.606, "c": 7.983, "beta": 108.11}, "sites": [["Tl", "4g", 0, 0.1683, 0], ["Bi", "4h", 0, 0.3309, 0.5], ["U", "2c", 0, 0, 0.5], ["Se", "4i", 0.2519, 0, 0.2886], ["Se", "8j", 0.2362, 0.1611, 0.7134]], "relaxed_in": "r²SCAN+rVV10", "starting_structure": "a calculated one from the Alexandria database"}, "values": {"refractive_index_at_long_wavelengths": 2.99, "electronic_permittivity": 8.93, "refractive_index_at_589_nm": 3.34, "refractive_index_at_589_nm_by_polarisation": {"at 37° from c": 3.19, "along b": 3.37, "at 19° from a": 3.46}, "birefringence_at_long_wavelengths": 0.162, "birefringence_at_589_nm": 0.271, "abbe_number": null, "onset_of_direct_absorption_at_1_per_μm_eV": 2.06, "onset_above_band_gap_eV": 0.12, "onset_of_direct_absorption_at_10_per_μm_eV": 2.88, "direct_absorption_at_589_nm_per_μm": 1.8, "efficiency_of_an_ideal_solar_cell_0.5_μm_thick_by_direct_absorption_percent": 13.2}, "ground_state": {"method": "r²SCAN+rVV10", "program": "dft", "energy_above_hull_meV_per_atom": 20, "magnetic_order": "antiferromagnetic"}, "notes_on_the_results": {"notes": ["Spin–orbit coupling takes much of r²SCAN+rVV10's gap, so this spectrum, which lacks it, may be far from the real one.", "Every transition is moved up by 1.01 eV, which makes the least direct gap 1.97 eV, as in HSE06. The band gap in HSE06 is 1.94 eV, and without phonons nothing is absorbed between the two.", "The transition across r²SCAN+rVV10's least direct gap is forbidden or nearly so: its Kane energy 2|p|²/m is under 0.01 eV. The first transition at that point whose mean Kane energy is 1 eV or more lies 1.24 eV higher.", "Some polarisation reaches 1 per μm at 2.04 eV, but from 2.16 to 2.43 eV none does, and only at 2.57 eV do they all. The first polarisation lies along b and the last along b, 0° apart. In between, the strongest absorption falls back to 0.01 per μm, at 2.29 eV.", "Up to 9 eV, the mean ε₂, smoothed by 0.1 eV, has peaks of 0.22 at 2.1 eV, 22 at 4.4 eV and 3.6 at 8.5 eV.", "Light of 589 nm lies above the direct gap, so the index there is the real part of a complex one, which we haven't tested and which can change fast with the wavelength. The mean index rises by 0.3918 from 656 to 486 nm, for an Abbe number of 6.0, which doesn't count, since the crystal absorbs at or near those wavelengths.", "Sunlight (AM1.5G) offers 16.0 mA/cm² above the band gap of 1.94 eV, of which a film 500 nm thick on a mirror, with no reflection at its front, absorbs 8.8. With only the radiative loss of a perfect absorber with that gap, a film's efficiency would be 13.2%. That is as uncertain as the absorption near the edge.", "The shift exceeds the gap that it corrects, so the strength of the absorption near the edge is uncertain. Where that absorption is strong, the index is uncertain too, even at long wavelengths. In a magnet one shift for all transitions is crude, and those within an ion's own shell, which colour many such crystals, are missing. With Tl, Bi and uranium, spin–orbit coupling could lower the edge by anything from almost nothing to about 1.2 eV, and no value from this spectrum is corrected for that. If p, d or f levels of Tl, Bi and uranium form a band edge, spin–orbit coupling mixes them, which can brighten a weak or forbidden transition, though not one that parity forbids, and can shrink the spread between polarisations. r²SCAN+rVV10 misplaces the f levels of uranium, so the transitions from or to them are unreliable.", "A weaker band lies below the main absorption, and the onset at 1 per μm may be either's.", "The remaining notes are on the crystal's structure and ground state.", "The spins lie 7.3 Å or more apart and hardly couple, so they would be paramagnetic at all but the lowest temperatures."]}, "run_times": {"this_property": ["HSE06 single point with band energies, 2 runs (22 atoms, 12 k-points, bands at 8 k-points, spin-polarised): 33 to 54 min each on 32 vCPUs (Intel Xeon).", "PBEsol+U single point, 2 runs (22 atoms, 4 k-points, spin-polarised): 44 s to 1.7 min each on 4 vCPUs (Intel Xeon).", "PBEsol+U search for the lowest filling of the orbitals (22 atoms, 4 k-points, spin-polarised, light settings): 13 min on 4 vCPUs (Intel Xeon).", "r²SCAN+rVV10 single point with independent-particle optics (22 atoms, 60 k-points, 145 empty bands, k·p interpolation between the k-points, spin-polarised): 39 min on 32 vCPUs (AMD EPYC).", "r²SCAN+rVV10 single point with independent-particle optics (22 atoms, 60 k-points, 1 k-point for the optics, 60 empty bands, spin-polarised): 3.9 min on 16 vCPUs (Intel Xeon).", "Together these used 70 vCPU-hours."]}}